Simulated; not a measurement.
{"formula": "IrZnGe2", "space_group": "Cmcm", "property": "Mössbauer parameters", "of": {"nucleus": "193Ir"}, "method": {"name": "r²SCAN", "program": "dft", "known_error": "These runs use's own PAW data, which differ from the ground state's."}, "notes": ["Spin–orbit coupling is left out, which can move the gradients at and beside Ir. In our tests it moved some heavy elements' by next to nothing, and Bi's in Bi₂Se₃ by over half."], "structure": {"cell": {"a": 3.759, "b": 8.916, "c": 7.646}, "sites": [["Ir", "4c", 0, 0.2133, 0.25], ["Zn", "4c", 0, 0.9271, 0.25], ["Ge", "8f", 0, 0.362, 0.5407]], "relaxed_in": "r²SCAN", "starting_structure": "a calculated one from the Alexandria database"}, "values": {"sites": {"Ir": {"isomer_shift_mm_per_s": 0.1, "quadrupole_splitting_mm_per_s": 1.58, "Vzz_1e21_V_per_m2": 9.29, "asymmetry": 0.8, "Vzz_axis": "along a"}}}, "ground_state": {"method": "r²SCAN", "program": "dft", "energy_above_hull_meV_per_atom": 45, "magnetic_order": "none"}, "notes_on_the_results": {"notes": ["The parameters are for atoms at rest. Velocities are for the γ ray of 73 keV. The splitting has the sign of eQVzz, for the ground level's tabulated quadrupole moment Q of +751 mb (Stone, IAEA, INDC(NDS)-0833, 2021).", "By Löwdin's projections in the DFT code, Ir's d orbitals hold 8.18 electrons, and dxy + dx²−y² − (dxz + dyz)/2 − dz² is −0.02, with z along the axis of Vzz. These counts move charge from anions to cations, so they compare only between sites with like neighbours, and to about 0.03 electron. A positive imbalance makes Vzz more positive, but uneven p orbitals, which aren't counted, often outweigh it.", "The isomer shift is against Ir metal, from the density at the nucleus by a straight line that is fitted to the measured shifts of 7 sites. So few sites make the known error itself unsure, and five of them are complex ions, which we calculated in salts of our own choice."]}, "run_times": {"this_property": ["r²SCAN single point with electric field gradients (8 atoms, 3,456 k-points): 2.8 min on 4 vCPUs (Intel Xeon).", "r²SCAN single point with electric field gradients on a coarser k-mesh as a check (8 atoms, 1,512 k-points): 89 s on 4 vCPUs (Intel Xeon).", "r²SCAN single point (8 atoms, 800 k-points): 34 s on 4 vCPUs (AMD EPYC).", "Together these used 20 vCPU-minutes."]}}